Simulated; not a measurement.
{"formula": "YSi2", "space_group": "P6/mmm", "property": "a structure, formation energy and energy above competing phases from up to four learned potentials", "method": {"name": "a look by learned potentials, starting from the crystal as relaxed in r²SCAN", "program": "UPET 0.3.1; MACE 0.3.16; ASE 3.30", "run_in": "the learned potential PET-MAD", "as_run": ["Learned potentials relaxed the crystal again, with its symmetry kept, so the structure and all values here come from their relaxations and not from DFT's. They give no moments and no gap. This is PET-MAD's structure."], "in_general": "Up to four learned potentials, and not DFT, relax the crystal, its elements and its likeliest competing phases: PET-MAD 1.6 and PET-OMATPES, which learned r²SCAN, and PET-OMat and MACE-MPA-0, which learned PBE. The first that suits it gives the values. None has dispersion or tells magnetic orders apart. For nine in ten dense, nonmagnetic crystals, volume was within 1% of r²SCAN's, and energy above competing phases within 25 meV per atom. ASE relaxes each structure, and our own scripts compare their energies. A gas is taken as a solid, with a fixed correction to r²SCAN's gas in the potentials that learned that functional.", "caveats": ["The real crystal lacks some of its Si. This is the ideal structure, with none missing."]}, "notes": ["potential | learned from | space group | volume (Å³ per atom) | formation energy (eV per atom) | height above the lowest mixture (meV per atom) | height above the formula's lowest other listed structure (meV per atom)", "Fixed settings of the potentials' relaxations of a crystal and its competing phases, unless a run says otherwise: BFGS moves the atoms and the cell together, in steps of up to 0.15 Å, until the forces are under 0.003 eV/Å or ten energies in a row lie within 0.04 meV per atom. It stops after 300 steps, or fewer in a cell of over 20 atoms, and has then settled only if its energy moved by under 2 meV per atom in the last fifth of those steps."], "values": {"volume_in_a_learned_potential_at_its_own_relaxed_structure_in_Å³_per_atom": 19.19, "formation_energy_in_a_learned_potential_at_its_own_relaxed_structures_in_eV_per_atom": -0.559, "energy_above_competing_phases_in_a_learned_potential_at_its_own_relaxed_structures_in_meV_per_atom": 86}, "structure": {"cell": {"a": 4.066, "c": 4.002}, "sites": [["Y", "1a", 0, 0, 0], ["Si", "2d", "1/3", "2/3", 0.5]], "relaxed_in": "r²SCAN", "starting_structure": "a calculated one from the Materials Project"}, "notes_on_the_results": {"notes": ["Learned potentials relaxed the crystal again, with its symmetry kept, so the structure and all values here come from their relaxations and not from DFT's. They give no moments and no gap. This is PET-MAD's structure.", "Relaxed YSi₂: space group P6/mmm, 3 atoms in the primitive cell, 19.19 Å³ per atom, 4.18 g/cm³", "{\"group\": \"P6/mmm\", \"cell\": {\"a\": 4.097, \"c\": 3.961}, \"sites\": [[\"Y\", \"1a\", 0, 0, 0], [\"Si\", \"2d\", \"1/3\", \"2/3\", 0.5]]}", "Neighbours: Y has 12 Si at 3.09 Å. Si has 3 Si at 2.37 Å and 6 Y at 3.09 Å. The shortest Y–Y distance is 3.96 Å.", "PET-MAD | r²SCAN | P6/mmm | 19.19 | −0.559 | 86 | 11", "PET-OMATPES | r²SCAN | P6/mmm | 19.12 | −0.549 | 103 | 20", "PET-OMat | PBE | P6/mmm | 19.14 | −0.543 | 72 | 6", "MACE-MPA-0 | PBE | P6/mmm | 19.32 | −0.540 | 84 | 13", "Each potential's energies are on its own scale. It relaxed the elements too, and the listed phases that were likeliest to compete: 4 compounds of other formulas and 2 other structures of this formula. In PET-MAD the energy above these competing phases is 86 meV per atom, which is the height above the mixture.", "In PET-MAD, PET-OMat and MACE-MPA-0, the lowest mixture is 89% Y₃Si₅ (from our own calculations, space group P-62c) and 11% elemental Si (space group Fd-3m), by atoms. In PET-OMATPES, it is 89% Y₃Si₅ (structure by analogy, space group Fdd2) and 11% elemental Si (space group Fd-3m), by atoms. In each potential, the formula's lowest other listed structure is YSi₂ (from the Materials Project, space group I4_1/amd).", "Relaxing the crystal took 5 steps in PET-MAD, 4 steps in PET-OMATPES (from PET-MAD's result), 6 steps in PET-OMat and 6 steps in MACE-MPA-0."]}, "run_times": {"this_calculation": ["The learned potentials MACE-MPA-0, PET-MAD, PET-OMat and PET-OMATPES, relaxation in each, 11 runs: from 11 s (3 atoms) to 28 s (19 atoms) on 4 vCPUs, summing to 4.0 min."]}}